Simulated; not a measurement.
{"formula": "K2Zn5P4", "space_group": "Cmcm", "property": "refractive index and optical absorption", "method": {"name": "r²SCAN by independent particles, moved to HSE06's gap, without excitons, local fields, phonons or spin–orbit coupling", "program": "dft", "known_error": "In our tests on 54 crystals with direct gaps over 1.2 eV, it missed the refractive index measured below the gap by 3% on average, while Abbe numbers were about a quarter too high, and absorption near the edge was often only half the measured."}, "notes": ["The onsets share the error of HSE06's gap. In our tests on 150 semiconductors to which it gave 1 to 4 eV, HSE06 missed the measured gap by 0.3 eV on average, and was up to about 1 eV too narrow in ionic ones.", "Coordinates of k are in the reciprocal axes of the conventional cell.", "The remaining notes are on the crystal's structure and ground state.", "The gap in r²SCAN is typically 20 to 30% too narrow, by our tests."], "values": {"refractive_index_at_long_wavelengths": 3.04, "electronic_permittivity": 9.27, "refractive_index_at_589_nm": 3.51, "refractive_index_at_589_nm_by_polarisation": {"along a": 3.42, "along b": 3.57, "along c": 3.53}, "birefringence_at_long_wavelengths": 0.11, "birefringence_at_589_nm": 0.154, "abbe_number": null, "onset_of_direct_absorption_at_1_per_μm_eV": 2.32, "onset_above_band_gap_eV": 0.65, "onset_of_direct_absorption_at_10_per_μm_eV": 2.66, "direct_absorption_at_589_nm_per_μm": 0, "efficiency_of_an_ideal_solar_cell_0.5_μm_thick_by_direct_absorption_percent": 11.3}, "structure": {"cell": {"a": 11.178, "b": 6.822, "c": 11.243}, "sites": [["K", "8e", 0.2135, 0, 0], ["Zn", "4c", 0, 0.012, 0.25], ["Zn", "8f", 0, 0.3431, 0.6065], ["Zn", "8g", 0.1461, 0.3857, 0.25], ["P", "8f", 0, 0.2807, 0.0998], ["P", "8g", 0.1565, 0.7587, 0.25]], "relaxed_in": "r²SCAN", "starting_structure": "a guess, made by putting other elements into another crystal's structure, and relaxing or resizing it with learned potentials"}, "ground_state": {"method": "r²SCAN", "program": "dft", "energy_above_hull_meV_per_atom": 0, "magnetic_order": "none"}, "notes_on_the_results": {"notes": ["Every transition is moved up by 0.53 eV, which makes the least direct gap 2.08 eV, as in HSE06. The band gap in HSE06 is 1.67 eV, and without phonons nothing is absorbed between the two.", "The transition across r²SCAN's least direct gap, at a point near k = (1, 0.27, 0), is forbidden or nearly so: its Kane energy 2|p|²/m is under 0.01 eV. The first transition at that point whose mean Kane energy is 1 eV or more lies 0.76 eV higher.", "Some polarisation reaches 1 per μm at 2.21 eV, and at 2.49 eV all of them do, a spread of 0.29 eV. By axis, it is first reached at 2.45 eV along a, 2.49 eV along b and 2.21 eV along c.", "Up to 9 eV, the mean ε₂, smoothed by 0.1 eV, has a peak of 20 at 4.3 eV.", "The mean index rises by 0.6223 from 656 to 486 nm, for an Abbe number of 4.0, which doesn't count, since the crystal absorbs at or near those wavelengths.", "Sunlight (AM1.5G) offers 23.5 mA/cm² above the band gap of 1.67 eV, of which a film 500 nm thick on a mirror, with no reflection at its front, absorbs 9.2 by direct transitions. With only the radiative loss of a perfect absorber with that gap, a film's efficiency would be 11.3%. With so indirect a gap a real film also absorbs with a phonon's help, as silicon does, and could be far more efficient."]}, "run_times": {"this_property": ["HSE06 single point with band energies (22 atoms, 32 k-points, bands at 3 k-points): 68 s on 16 vCPUs (Intel Xeon).", "r²SCAN single point with independent-particle optics (22 atoms, 48 k-points, 24-point k-mesh for the optics, 181 bands, k·p interpolation between the k-points): 2.6 min on 4 vCPUs (Intel Xeon).", "r²SCAN single point with independent-particle optics (22 atoms, 48 k-points, 1 k-point for the optics, 35 empty bands): 46 s on 4 vCPUs (Intel Xeon).", "Together these used 32 vCPU-minutes."]}}